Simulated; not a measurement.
{"formula": "Y2MoSiO8", "space_group": "I-4", "property": "refractive index and optical absorption", "method": {"name": "r²SCAN by independent particles, moved to HSE06's gap, without excitons, local fields, phonons or spin–orbit coupling", "program": "dft", "known_error": "In our tests on 54 crystals with direct gaps over 1.2 eV, it missed the refractive index measured below the gap by 3% on average, while Abbe numbers were about a quarter too high, and absorption near the edge was often only half the measured."}, "notes": ["The onsets share the error of HSE06's gap. In our tests on 25 oxides of early transition metals to which it gave 2 to 4 eV, HSE06 missed the measured gap, mostly an edge of absorption, by 0.4 eV on average, and was usually too wide.", "Coordinates of k are in the reciprocal axes of the conventional cell.", "The remaining notes are on the crystal's structure and ground state.", "The gap in r²SCAN is typically 20 to 30% too narrow, by our tests."], "values": {"refractive_index_at_long_wavelengths": 2.07, "electronic_permittivity": 4.28, "refractive_index_at_589_nm": 2.12, "refractive_index_at_589_nm_by_polarisation": {"across c": 2.16, "along c": 2.04}, "birefringence_at_long_wavelengths": 0.102, "birefringence_at_589_nm": 0.12, "abbe_number": 25, "onset_of_direct_absorption_at_1_per_μm_eV": 3.86, "onset_above_band_gap_eV": 0.14, "onset_of_direct_absorption_at_10_per_μm_eV": 3.94, "direct_absorption_at_589_nm_per_μm": 0, "efficiency_of_an_ideal_solar_cell_0.5_μm_thick_by_direct_absorption_percent": 0.1}, "structure": {"cell": {"a": 5.032, "c": 11.001}, "sites": [["Y", "2a", 0, 0, 0], ["Y", "2c", 0, 0.5, 0.25], ["Mo", "2b", 0, 0, 0.5], ["Si", "2d", 0, 0.5, 0.75], ["O", "8g", 0.1493, 0.2674, 0.4195], ["O", "8g", 0.1564, 0.7283, 0.8323]], "relaxed_in": "r²SCAN", "starting_structure": "a guess, made by putting other elements into another crystal's structure, and relaxing or resizing it with learned potentials"}, "ground_state": {"method": "r²SCAN", "program": "dft", "energy_above_hull_meV_per_atom": 0, "magnetic_order": "none"}, "notes_on_the_results": {"notes": ["Every transition is moved up by 1.08 eV, which makes the least direct gap 3.86 eV, as in HSE06. The band gap in HSE06 is 3.72 eV, and without phonons nothing is absorbed between the two.", "The transition across r²SCAN's least direct gap, at a point near k = (0.56, 0.38, 0), is weak: its Kane energy 2|p|²/m is 0.13 eV, as a mean over polarisations (0.18 across c and 0.03 along c). No transition at that point up to 3.0 eV higher has a mean Kane energy of 1 eV. But absorption is strong just above that gap, so the transition across the least direct gap doesn't describe the edge.", "The polarisations' onsets lie close together: their spread, from where one reaches 1 per μm to where all do, is 0.01 eV.", "Up to 11 eV, the mean ε₂, smoothed by 0.1 eV, has peaks of 4.2 at 6.3 eV and 6.5 at 9.7 eV."]}, "run_times": {"this_property": ["HSE06 single point with band energies (12 atoms, 75 k-points, bands at 8 k-points): 27 s on 16 vCPUs (AMD EPYC).", "r²SCAN single point with independent-particle optics, 2 runs (12 atoms, 128 k-points): 16 s (1 k-point for the optics, 34 empty bands) and 1.9 min (48 empty bands, k·p interpolation between the k-points) on 4 vCPUs (AMD EPYC).", "Together these used 16 vCPU-minutes."]}}